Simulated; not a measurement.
{"formula": "Rb4NpPu3O8", "space_group": "R-3m", "property": "a calculation that gave no result", "of": {"calculation": "a swap", "settings": {"elements": "metals"}}, "method": {"name": "a swap, for the crystal as relaxed in r²SCAN", "program": "dft"}, "notes": ["The remaining notes are on the crystal's structure and ground state.", "A partly filled 5f shell has several states in r²SCAN, and a calculation can end in one that is up to 0.1 eV per atom above the lowest, with another gap and another ranking of the magnetic orders.", "The ground state's moments on neptunium and plutonium are the spins alone, without the orbital moments that spin–orbit coupling brings. The real moments on neptunium and plutonium, and their order, may be quite different, or they may vanish.", "r²SCAN puts the filled 5f levels of neptunium and plutonium too high and the empty ones too low, so the real gap may be much wider than r²SCAN's, as it was by 1.5 to 2 eV in our tests of three dioxides.", "With spin–orbit coupling a gap in r²SCAN is usually too narrow, so it needn't be nearer the real one than the gap without.", "r²SCAN can choose the wrong magnetic order, or give one to a crystal that really has none."], "caution": "The crystal's structure or ground state is in some doubt; see the notes after the results.", "structure": {"cell": {"a": 7.248, "c": 19.542}, "sites": [["Rb", "3a", 0, 0, 0], ["Rb", "9e", 0.5, 0, 0], ["Np", "3b", 0, 0, 0.5], ["Pu", "9d", 0.5, 0, 0.5], ["O", "6c", 0, 0, 0.2257], ["O", "18h", 0.1667, 0.8333, 0.5601]], "relaxed_in": "r²SCAN", "starting_structure": "a calculated one from the Alexandria database"}, "ground_state": {"method": "r²SCAN", "program": "dft", "energy_above_hull_meV_per_atom": 42, "magnetic_order": "antiferromagnetic"}, "notes_on_the_results": {"notes": ["The calculation didn't finish.", "The remaining notes are on the crystal's structure and ground state.", "Against the structure on which the magnetic orders were first compared, the lowest one's relaxation shifts atoms by up to 0.07 Å.", "The ground state's band edges weren't searched for again with spin–orbit coupling, so its gap with that may be too wide."]}, "run_times": {"this_calculation": ["The learned potential PET-OMat, relaxations of a supercell with an antisite pair (96 atoms, 12 defect positions): 46 s on 16 vCPUs (AMD EPYC).", "r²SCAN relaxation in a fixed cell, with its SCF unconverged, 4 runs (96 atoms, 8 k-points, spin-polarised): 25 to 50 min each on 16 vCPUs, summing to 2.5 h.", "r²SCAN relaxation in a fixed cell, unfinished, 4 runs (96 atoms, 8 k-points, spin-polarised): 5.0 h each on 32 vCPUs (Intel Xeon), summing to 20 h.", "r²SCAN single point, 2 runs (32 atoms, spin-polarised): 4.0 min (81 k-points) and 5.9 min (24 k-points) on 16 vCPUs.", "r²SCAN single point, with its SCF unconverged (32 atoms, 24 k-points, spin-polarised): 14 min on 4 vCPUs (Intel Xeon).", "Together these used 684 vCPU-hours."]}}